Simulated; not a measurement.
{"material": "MoTeS on PtS₂", "family": "stacked monolayers of transition-metal dichalcogenides", "design": {"first": "PtS2", "second": "MoTeS"}, "what": "The band offsets of one monolayer on another. The barrier for an electron is the second sheet's conduction edge less the first's, and for a hole the first's valence edge less the second's. Where a sheet's two faces are of different elements, the one named last faces the other sheet. A polar sheet's free structure may be given either way up. No sheet's stability was tested. Structures are Cartesian, in Å.", "method": "Each free sheet is relaxed in r²SCAN+rVV10 within its structure type, after a rough relaxation in PBEsol. Its band edges against the vacuum are HSE06's, with r²SCAN's shift by spin–orbit coupling. A slightly strained common cell, relaxed in r²SCAN+rVV10, adds the dipole that joining makes. It stands for a twisted or incommensurate stack, on which the spacing and binding depend. The sheets' mixing of states and screening of each other are left out, as are excitons, and an alloy is one ordered cell. All is in VASP, without spin polarisation.", "check_against_measurements": {"summary": "Five measured barriers for electrons, all between dichalcogenides of Mo, W or Pt, were missed by 0.07 eV on average, and the difference between two that share a sheet by 0.13 eV, against 0.29 for predicting no change. Three are differences of excitons' energies that neglect their binding, so are probably too small (Baranowski 2017, Catanzaro 2023, Zhao 2024), one is converted from a valence offset (Li 2021, with Goryca 2019's gaps), and the only one from tunnelling spectra was missed by 0.26 eV (Zhang 2025). No polar sheet, no sheet of Zr, Hf or Pd, and no gap or binding energy was checked.", "properties": {"barrier for electrons": {"bar": "missed, with only five measured junctions and four independent changes, where it asks for six of each (their error in a change was 0.13 eV, against 0.29 for predicting none)", "least_change_taken_as_resolved": "0.3 eV"}}, "failed": {"barrier for holes": "an error in a change of 1.12 eV, against a bar of 0.35 and 1.07 for predicting no change, mostly through three doubtful measurements among nine"}}, "first": {"name": "PtS2", "formula": "PtS2", "structure_type": "octahedra, like CdI₂", "edges_against_the_facing_vacuum_eV": {"r2SCAN": {"valence": -6.638, "conduction": -4.574}, "HSE06": {"valence": -7.033, "conduction": -4.344}, "HSE06_with_spin_orbit_shift": {"valence": -6.944, "conduction": -4.323}}, "edges_in_this_cell's_zone": ["0.49 Å⁻¹ from Γ", "0.46 Å⁻¹ from Γ"], "gap_eV": 2.621, "least_direct_gap_eV": 2.742, "vacuum_rise_from_far_to_facing_side_eV": -0.0, "before_relaxing": {"symbols": ["S", "Pt", "S"], "cell": [[3.4463, 0.0, 0.0], [-1.72315, 2.984583, 0.0], [0.0, 0.0, 16.719636]], "positions": [[-0.0, 1.989722, 7.0], [0.0, 0.0, 8.359818], [1.72315, 0.994861, 9.719636]]}, "relaxed": {"symbols": ["S", "Pt", "S"], "cell": [[3.526141, 0.0, 0.0], [-1.76307, 3.053728, 0.0], [0.0, 0.0, 16.491463]], "positions": [[-0.0, 2.035818, 7.0], [-0.0, 0.0, 8.245732], [1.76307, 1.017909, 9.491463]]}}, "second": {"name": "MoTeS", "formula": "MoTeS", "structure_type": "trigonal prisms, like MoS₂", "edges_against_the_facing_vacuum_eV": {"r2SCAN": {"valence": -6.036, "conduction": -4.918}, "HSE06": {"valence": -6.316, "conduction": -4.807}, "HSE06_with_spin_orbit_shift": {"valence": -6.302, "conduction": -4.812}}, "edges_in_this_cell's_zone": ["0.06 Å⁻¹ from Γ", "K"], "gap_eV": 1.49, "least_direct_gap_eV": 1.747, "vacuum_rise_from_far_to_facing_side_eV": 1.564, "before_relaxing": {"symbols": ["S", "Mo", "Te"], "cell": [[3.1571, 0.0, 0.0], [-1.57855, 2.734129, 0.0], [0.0, 0.0, 17.622371]], "positions": [[-0.0, 1.822753, 7.0], [0.0, 0.0, 8.576602], [-0.0, 1.822753, 10.622371]]}, "relaxed": {"symbols": ["S", "Mo", "Te"], "cell": [[3.353592, 0.0, 0.0], [-1.676796, 2.904296, 0.0], [0.0, 0.0, 17.358721]], "positions": [[-0.0, 1.936197, 7.0], [-0.0, 0.0, 8.468787], [-0.0, 1.936197, 10.358721]]}}, "alignment": "type I, with both carriers lowest in MoTeS", "barriers_from_first_into_second_eV": {"electron": -0.447, "hole": -0.684}, "stack": {"principal_strains": [[-0.005, -0.005], [0.0051, 0.0051]], "spacing_A": 3.324, "rigid_binding_meV_per_A2": 16.22, "rise_of_second_sheet_by_the_dipole_eV": 0.042, "before_relaxing": {"symbols": ["S", "Pt", "S", "S", "Pt", "S", "S", "Pt", "S", "S", "Pt", "S", "S", "Pt", "S", "S", "Pt", "S", "S", "Pt", "S", "S", "Pt", "S", "S", "Pt", "S", "S", "Pt", "S", "S", "Pt", "S", "S", "Pt", "S", "S", "Mo", "Te", "S", "Mo", "Te", "S", "Mo", "Te", "S", "Mo", "Te", "S", "Mo", "Te", "S", "Mo", "Te", "S", "Mo", "Te", "S", "Mo", "Te", "S", "Mo", "Te", "S", "Mo", "Te", "S", "Mo", "Te", "S", "Mo", "Te", "S", "Mo", "Te"], "cell": [[12.153386, 0.0, 0.0], [-6.076693, 10.525142, 0.0], [0.0, 0.0, 23.252184]], "positions": [[4.051129, 7.016762, 7.0], [3.038347, 8.770951, 8.245732], [2.025565, 7.016762, 9.491463], [7.089475, 5.262572, 7.0], [6.076693, 7.016761, 8.245732], [5.063911, 5.262572, 9.491463], [-2.025564, 7.016762, 7.0], [-3.038346, 8.770951, 8.245732], [-4.051128, 7.016762, 9.491463], [1.012782, 5.262572, 7.0], [0.0, 7.016761, 8.245732], [-1.012782, 5.262572, 9.491463], [4.051129, 3.508381, 7.0], [3.038347, 5.262571, 8.245732], [2.025565, 3.508381, 9.491463], [7.089475, 1.754191, 7.0], [6.076693, 3.508381, 8.245732], [5.063911, 1.754191, 9.491463], [10.127821, 1e-06, 7.0], [9.115039, 1.75419, 8.245732], [8.102258, 1e-06, 9.491463], [-2.025564, 3.508381, 7.0], [-3.038346, 5.262571, 8.245732], [8.102258, 3.508381, 9.491463], [1.012782, 1.754191, 7.0], [0.0, 3.508381, 8.245732], [-1.012782, 1.754191, 9.491463], [4.051129, 1e-06, 7.0], [3.038346, 1.75419, 8.245732], [2.025565, 1e-06, 9.491463], [1.012782, 8.770952, 7.0], [6.076693, -0.0, 8.245732], [-1.012782, 8.770952, 9.491463], [-5.063911, 8.770952, 7.0], [0.0, 0.0, 8.245732], [5.063911, 8.770952, 9.491463], [8.723883, 1.249502, 12.893463], [10.126196, 2.598879, 14.36225], [8.723883, 1.249502, 16.252184], [6.386693, 3.678381, 12.893463], [7.789007, 5.027758, 14.36225], [6.386693, 3.678381, 16.252184], [5.451817, 0.439876, 12.893463], [6.854131, 1.789253, 14.36225], [5.451817, 0.439876, 16.252184], [4.049504, 6.10726, 12.893463], [5.451817, 7.456637, 14.36225], [4.049504, 6.10726, 16.252184], [3.114628, 2.868755, 12.893463], [4.516941, 4.218131, 14.36225], [3.114628, 2.868755, 16.252184], [-3.896941, 10.155391, 12.893463], [3.582065, 0.979626, 14.36225], [-3.896941, 10.155391, 16.252184], [1.712314, 8.536139, 12.893463], [3.114628, 9.885516, 14.36225], [1.712314, 8.536139, 16.252184], [0.777438, 5.297633, 12.893463], [2.179752, 6.64701, 14.36225], [0.777438, 5.297633, 16.252184], [-0.157438, 2.059128, 12.893463], [1.244876, 3.408505, 14.36225], [-0.157438, 2.059128, 16.252184], [4.98438, 9.345765, 12.893463], [0.31, 0.17, 14.36225], [4.98438, 9.345765, 16.252184], [-1.559751, 7.726512, 12.893463], [-0.157438, 9.075889, 14.36225], [-1.559751, 7.726512, 16.252184], [9.658759, 4.488007, 12.893463], [-1.092314, 5.837384, 14.36225], [9.658759, 4.488007, 16.252184], [7.321569, 6.916886, 12.893463], [-3.429503, 8.266263, 14.36225], [7.321569, 6.916886, 16.252184]]}, "relaxed": {"symbols": ["S", "Pt", "S", "S", "Pt", "S", "S", "Pt", "S", "S", "Pt", "S", "S", "Pt", "S", "S", "Pt", "S", "S", "Pt", "S", "S", "Pt", "S", "S", "Pt", "S", "S", "Pt", "S", "S", "Pt", "S", "S", "Pt", "S", "S", "Mo", "Te", "S", "Mo", "Te", "S", "Mo", "Te", "S", "Mo", "Te", "S", "Mo", "Te", "S", "Mo", "Te", "S", "Mo", "Te", "S", "Mo", "Te", "S", "Mo", "Te", "S", "Mo", "Te", "S", "Mo", "Te", "S", "Mo", "Te", "S", "Mo", "Te"], "cell": [[12.153386, 0.0, 0.0], [-6.076693, 10.525142, 0.0], [0.0, 0.0, 23.182704]], "positions": [[4.051422, 7.016395, 7.001296], [3.037161, 8.770247, 8.257166], [2.026597, 7.014121, 9.515176], [7.090344, 5.261632, 7.000434], [6.076797, 7.016024, 8.255853], [5.066293, 5.259732, 9.513157], [-2.025349, 7.016585, 7.001373], [-3.037393, 8.770711, 8.255851], [-4.04558, 7.016623, 9.50786], [1.012844, 5.262543, 7.001843], [0.000319, 7.016396, 8.258829], [-1.013383, 5.263729, 9.515062], [4.051791, 3.508926, 7.000708], [3.038147, 5.262906, 8.256529], [2.022365, 3.509993, 9.51302], [7.089105, 1.754395, 7.0], [6.076881, 3.508583, 8.256792], [5.063838, 1.757099, 9.513525], [10.126917, -0.000179, 7.000778], [9.114492, 1.753924, 8.256511], [8.100456, -0.001608, 9.51371], [-2.026051, 3.507785, 7.000782], [-3.03734, 5.261983, 8.25566], [8.102487, 3.50776, 9.514863], [1.012493, 1.754403, 7.001133], [6.8e-05, 3.509114, 8.257822], [-1.018307, 1.752589, 9.509268], [4.051533, 0.001086, 7.000788], [3.038492, 1.755548, 8.256168], [2.023763, 0.003898, 9.503297], [1.012409, 8.771508, 7.001367], [6.076532, 1.3e-05, 8.255627], [-1.009579, 8.775859, 9.512154], [-5.063706, 8.770804, 7.000975], [-0.000556, 0.000209, 8.253713], [5.064574, 8.766, 9.505541], [8.725399, 1.252974, 12.833253], [10.126604, 2.599069, 14.297897], [8.723832, 1.249569, 16.18128], [6.385081, 3.678439, 12.830587], [7.788602, 5.026572, 14.297693], [6.387133, 3.678495, 16.180998], [5.453193, 0.436435, 12.834187], [6.853927, 1.789689, 14.296815], [5.451517, 0.440026, 16.181448], [4.045512, 6.111, 12.83316], [5.450629, 7.457293, 14.299825], [4.049958, 6.10725, 16.1816], [3.117552, 2.866389, 12.834586], [4.517602, 4.21871, 14.297461], [3.114649, 2.868346, 16.18149], [-3.895004, 10.151387, 12.846398], [3.583548, 0.979608, 14.298994], [-3.897161, 10.155637, 16.182704], [1.711607, 8.536212, 12.831429], [3.113281, 9.886755, 14.298718], [1.71223, 8.536359, 16.181311], [0.779118, 5.29855, 12.82953], [2.179217, 6.647709, 14.298418], [0.777279, 5.297357, 16.181415], [-0.151308, 2.061316, 12.839118], [1.246613, 3.40918, 14.29881], [-0.157197, 2.058588, 16.181829], [4.982831, 9.350628, 12.844402], [0.310321, 0.170505, 14.300678], [4.984651, 9.345837, 16.18241], [-1.561567, 7.721773, 12.834756], [-0.158236, 9.075352, 14.298013], [-1.559985, 7.726648, 16.181645], [-2.49518, 4.488497, 12.83212], [-1.092252, 5.836057, 14.298328], [-2.495061, 4.487678, 16.181248], [7.315665, 6.915834, 12.841305], [-3.42975, 8.264605, 14.300234], [7.321768, 6.916801, 16.182142]]}}, "run_times": ["r²SCAN+rVV10 relaxation of a free sheet in VASP, on 9×9 k-points (3 atoms): 196 s on 16 vCPUs (Intel Xeon).", "r²SCAN and HSE06 bands of a free sheet in VASP, on 18×18 k-points, 2 runs (3 atoms): 262 to 285 s each on 16 vCPUs (AMD EPYC, Intel Xeon).", "r²SCAN bands of a free sheet with spin–orbit coupling in VASP, on 36×36 k-points, 2 runs (3 atoms): 313 to 470 s each on 16 vCPUs (AMD EPYC, Intel Xeon).", "r²SCAN+rVV10 relaxation of a free sheet in VASP, on 10×10 k-points (3 atoms): 472 s on 16 vCPUs (Intel Xeon).", "r²SCAN+rVV10 search for the stack's spacing in VASP, on 2×2 k-points (75 atoms): 1,640 s on 60 vCPUs (AMD EPYC).", "r²SCAN+rVV10 relaxation of the stack in VASP, on 2×2 k-points (75 atoms): 942 s on 60 vCPUs (Intel Xeon).", "r²SCAN+rVV10 energy and dipole of the stack in VASP, on 2×2 k-points (75 atoms): 790 s on 60 vCPUs (Intel Xeon).", "r²SCAN+rVV10 energy and dipole of the stack's lower sheet in VASP, on 2×2 k-points (36 atoms): 259 s on 60 vCPUs (AMD EPYC).", "r²SCAN+rVV10 energy and dipole of the stack's upper sheet in VASP, on 2×2 k-points (39 atoms): 363 s on 60 vCPUs (Intel Xeon)."]}